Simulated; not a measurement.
{"step": "CH3CH* → CH3C* + H*", "face": "CoSi₂(111)", "about": "Part of a network of reactions for the thermal atomic layer deposition of CoSi2 on itself. The slab was cut from the crystal at rev-vdW-DF2's lattice (a = 5.349 Å), and is 10.7 Å thick, with its lowest 50% of atoms held and Si outermost. In rev-vdW-DF2 it had the lowest surface energy of 18 endings of 9 low-index faces that aren't polar, each in its smallest cell, at chemical potentials midway between those of the film's equilibria with its two neighbouring solids. In rev-vdW-DF2's tests of this slab with Cl, CO and an adatom, a finer k-mesh than the energies' moved an energy of adsorption by up to 0.02 eV (1.6%), a wider cell (where the site was the same) by 0.01 eV (1.2%), and more held layers by 0.09 eV (7.5%), where the percentages are of those energies' mean size.", "method": "Plane-wave PAW DFT in our DFT code. rev-vdW-DF2 made the structures and vibrations, from starts that learned potentials proposed, and r²SCAN+rVV10, optB88-vdW and RPBE are single points on those structures. optB88-vdW is close kin to rev-vdW-DF2, so their agreement shows little, and RPBE has no dispersion, so it binds large fragments too weakly. A star marks what is adsorbed. Each fragment is alone in its cell on a clean face, where a film that grows is crowded and rough. Energies are electronic, with no zero-point energy unless they say so. The slab is Co36Si72, with its lowest 54 atoms held, in a cell of 1.12 nm² by 27.5 Å, with a dipole correction. Its k-mesh is 2×2 shifted for structures and 3×3 shifted for energies, which are extrapolated from a Gaussian smearing of 0.2 eV. Each energy had a search for lower electronic states. rev-vdW-DF2's also tested for a magnet, and the other methods have spin only where it found one. Wavenumbers are with the slab held still, so by the reduced mass the stretch of a bond to one of its atoms is too low, by up to about half where that atom is much the lighter. Reactants and products are each at their lowest found, and apart, from runs that aren't among those timed here. Atoms count as bonded within 1.22 times the sum of their covalent radii plus 0.1 Å, and hollows of different stacking aren't told apart.", "search": "The learned potential PET-MAD began 18 scans and 40 guesses with the bonds half made, and refined the lowest, which it also tried at 24 other places. Another learned potential climbed from 32 copies of the lowest tops. DFT tried 3 of the lowest paths, and a lower one may exist. Moves between sites and conformers are taken to be faster than the step. One calculator jumped between all these structures, which is the likely cause of any warning on its trajectory's energy.", "known_errors": ["Against 15 barriers of small molecules on Ru, Rh, Ir and NiAl, derived from measurements (three are those of functionals that match molecular beams, one of them RPBE), the mean absolute error was 0.41 eV (46% of the mean size) in rev-vdW-DF2, 0.50 (55%) in r²SCAN+rVV10, 0.35 (39%) in optB88-vdW and 0.16 (18%) in RPBE. On average rev-vdW-DF2 put the 7 from the gas 0.56 eV (77%) too low, the 5 splittings on the surface 0.29 eV (31%) too low and the 3 recombinations 0.28 eV (22%) too high. In rev-vdW-DF2, 29 differences between them of over 0.2 eV (0.87 on average) were 58% off, and 86% had the right sign. So rev-vdW-DF2 missed our pass mark (0.2 eV and 25%, with differences under 50% off and 85% right in sign). RPBE met it. Trends between faces are barely tested. No measured case had a halogen, a precursor or a large ligand, or was on Mo or a silicide.", "A random 162 steps were searched again on PET-MAD alone, about three times as hard and from another seed. In rev-vdW-DF2 its top was over 0.1 eV lower (about 14% of a typical barrier) in 24, and that much higher in 11. Only 10 of the lower ones were converged saddles that lead to the products, and those were at most 0.5 eV lower.", "As a test of the program alone, VASP made r²SCAN+rVV10 single points on the same structures for 1099 steps of smaller fragments without spin. Its barriers differed from our DFT code's by a mean 0.004 eV (0.6% of their mean size), and by at most 0.03."], "outcome": "The top is a saddle that was converged on DFT's forces, with a negative curvature along its mode. DFT relaxations from its two sides gave the structures before and after it. Those could stop at 0.05 eV/Å, so either may be a shelf and no true minimum.", "top_above_the_reactants_eV": {"rev-vdW-DF2": 1.38, "r²SCAN+rVV10": 1.37, "optB88-vdW": 1.44, "RPBE": 1.35, "range": "0.09 eV, 6% of their mean size (0.07 eV without RPBE)"}, "reaction_energy_eV": {"rev-vdW-DF2": 0.67, "r²SCAN+rVV10": 0.6, "optB88-vdW": 0.71, "RPBE": 0.63, "range": "0.11 eV, 17% of their mean size (0.11 eV without RPBE)", "signs": "agree"}, "rates": {"about": "By transition-state theory, at kT/h over the highest in free energy of the top and the two sides, with no tunnelling, diffusion or count of equivalent paths. Where two fragments meet, a constant is per site, and is to be multiplied by both coverages. The adsorbate's atoms vibrate harmonically on a rigid slab, with imaginary modes and those under 50 cm⁻¹ raised to that, which understates the entropy of what is loosely bound.", "°C": [200, 300, 400], "forward": {"rev-vdW-DF2_zero_point_change_to_the_top_eV": -0.17, "rev-vdW-DF2_prefactor_over_the_top_at_300_°C_per_s": "1.9e+13", "log10_rate_constant_per_s": {"rev-vdW-DF2": [0.3, 2.7, 4.3], "r²SCAN+rVV10": [0.4, 2.7, 4.4], "optB88-vdW": [-0.3, 2.2, 3.9], "RPBE": [0.6, 2.9, 4.5], "range": [0.9, 0.7, 0.6], "range_without_RPBE": [0.7, 0.5, 0.5]}}, "backward": {"rev-vdW-DF2_zero_point_change_to_the_top_eV": -0.03, "rev-vdW-DF2_prefactor_over_the_top_at_300_°C_per_s": "8.2e+12", "log10_rate_constant_per_s": {"rev-vdW-DF2": [5.6, 6.9, 7.9], "r²SCAN+rVV10": [5.0, 6.4, 7.4], "optB88-vdW": [5.4, 6.8, 7.7], "RPBE": [5.5, 6.8, 7.7], "range": [0.6, 0.5, 0.5], "range_without_RPBE": [0.6, 0.5, 0.5]}}}, "in_rev-vdW-DF2": {"apart": {"CH3CH*": "C to 1 Co and 1 Si", "CH3C*": "C to 1 Co and 1 Si", "H*": "H to 1 Co and 1 Si"}, "along_the_path": {"before": {"eV_against_the_top_on_the_structures_mesh": -1.39, "parting_C1–H2_Å": 1.1, "bonded": "C to 1 Co and 1 Si"}, "top": {"eV_against_the_top_on_the_structures_mesh": 0.0, "parting_C1–H2_Å": 1.59, "bonded": "C to 1 Co and 1 Si; H to 1 Co and 1 Si"}, "after": {"eV_against_the_top_on_the_structures_mesh": -0.13, "parting_C1–H2_Å": 2.12, "bonded": "C to 1 Co and 1 Si; H to 1 Co and 1 Si"}}, "at_the_top": {"bonds_to_the_slab_Å": {"C1–Si(s)": [1.82], "C1–Co(s)": [1.85], "H2–Co(s)": [1.56], "H2–Si(s)": [1.86]}, "own_bonds_Å": {"C1–C3": 1.48, "C3–H4": 1.11, "C3–H5": 1.1, "C3–H6": 1.1}, "bader_charge_e": -0.92, "bader_charges_e": {"C1": -0.92, "H2": -0.15, "C3": 0.03, "H4": 0.04, "H5": 0.02, "H6": 0.05}, "work_function_eV": {"clean": 5.15, "with_it": 4.54}, "d_band_centre_of_the_bonded_atoms_when_clean_eV": -1.26, "largest_move_of_a_slab_atom_Å": 0.34, "wavenumbers_cm-1": "745i 69 122 179 349 420 463 604 930 1007 1172 1321 1397 1405 1684 2896 2945 2980", "structure_Å": "C1 0.00 0.00 1.23; H2 0.66 1.43 1.02; C3 0.33 -0.19 2.66; H4 -0.45 0.26 3.30; H5 1.31 0.24 2.94; H6 0.34 -1.27 2.88; Co(s) 0.72 0.66 -0.34; Si(s) -1.35 -0.53 0.12; Si(s) 0.74 3.01 0.02"}}, "run_times": ["a search for a fragment's poses with the learned potential PET-MAD (114 atoms): 374 s on 16 vCPUs (AMD EPYC).", "a search for a step's saddles with the learned potential PET-MAD (114 atoms): 1,529 s on 16 vCPUs (AMD EPYC).", "rev-vdW-DF2 search for a saddle and its ends in our DFT code, with the learned potential PET-MAD choosing the steps, 2 runs (114 atoms): 372 to 729 s each on 16 vCPUs (AMD EPYC).", "rev-vdW-DF2 relaxation of a slab in our DFT code (108 atoms): 32 s on 16 vCPUs (AMD EPYC).", "rev-vdW-DF2 single point on a slab in our DFT code, with a search for lower electronic states, 3 runs (108 to 114 atoms): 19 to 428 s each on 16 vCPUs (AMD EPYC).", "r²SCAN+rVV10 single point on a slab in our DFT code, with a search for lower electronic states, 2 runs (108 to 114 atoms): 115 to 275 s each on 16 vCPUs (AMD EPYC).", "optB88-vdW single point on a slab in our DFT code, with a search for lower electronic states, 2 runs (108 to 114 atoms): 45 to 76 s each on 16 vCPUs (AMD EPYC).", "RPBE single point on a slab in our DFT code, with a search for lower electronic states, 2 runs (108 to 114 atoms): 34 to 35 s each on 16 vCPUs (AMD EPYC).", "searches for saddles and their ends with a learned potential, and not DFT (114 atoms): 14 s on one shared H100.", "rev-vdW-DF2 force constants of an adsorbate by finite differences in our DFT code (114 atoms): 591 s on 16 vCPUs (AMD EPYC)."]}